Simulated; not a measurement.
{"formula": "SrCaSn", "space_group": "P-62m", "property": "effective masses", "method": {"name": "r²SCAN without spin–orbit coupling or phonons, as the bare bands' conductivity masses, averaged over each edge's carriers at 300 K", "program": "The DFT code and BoltzTraP2 26.3.1"}, "notes": ["A carrier's mass is the harmonic mean over directions.", "The distance to the next band is the least at one k-point, among the states within 0.1 eV of the edge.", "Spin–orbit coupling on its heavy atoms can change the masses markedly."], "caution": "Some of these results are doubtful; see the notes after them.", "values": {"electron_mass_mₑ": 0.1, "electron_masses_by_direction_mₑ": {"in the ab plane": 0.73, "along c": 0.039}, "electron_density_of_states_mass_mₑ": 0.26, "effective_density_of_conduction_states_at_300_K_per_cm3": 3.3e+18, "conduction_bottom_at": "Γ", "distance_to_the_next_conduction_band_eV": 0.86, "hole_mass_mₑ": 0.12, "hole_masses_by_direction_mₑ": {"in the ab plane": 1.9, "along c": 0.042}, "hole_density_of_states_mass_mₑ": 0.47, "effective_density_of_valence_states_at_300_K_per_cm3": 8e+18, "valence_top_at": "Γ", "distance_to_the_next_valence_band_eV": 0.28}, "structure": {"cell": {"a": 8.489, "c": 5.063}, "sites": [["Sr", "3f", 0.4211, 0, 0], ["Ca", "3g", 0.7461, 0, 0.5], ["Sn", "1a", 0, 0, 0], ["Sn", "2d", "1/3", "2/3", 0.5]], "relaxed_in": "r²SCAN", "starting_structure": "a calculated one from the Open Quantum Materials Database"}, "ground_state": {"method": "r²SCAN", "program": "dft", "energy_above_hull_meV_per_atom": 31, "magnetic_order": "none"}, "notes_on_the_results": {"notes": ["The gap of these bands, 0.16 eV, is well under HSE06's with spin–orbit coupling, 0.27, so a light band's mass is probably too light.", "The remaining notes are on the crystal's structure and ground state.", "The crystal lies 31 meV per atom above another structure of this formula, a measured one (COD 1528699) in space group Pnma.", "In r²SCAN, a gap as narrow as this crystal's is often half the real one, or less."], "on_the_method": {"known_error": "These bands' gap is far from HSE06's, which our tests don't cover, and a light band's mass can then be off by a factor of two or more."}}, "run_times": {"this_property": ["r²SCAN single point with band energies (9 atoms, 96 k-points, bands at 25 k-points): 29 s on 4 vCPUs (Intel Xeon).", "r²SCAN single point with band energies, 5 runs (9 atoms, 96 k-points): from 6 s (bands at 163 k-points) to 26 s (bands at 83 k-points) on 16 vCPUs, summing to 62 s.", "BoltzTraP2, band interpolation and Boltzmann transport (9 atoms, 5 bands, 341 irreducible k-points): 9 s on 4 vCPUs (Intel Xeon).", "Together these used 19 vCPU-minutes."]}}